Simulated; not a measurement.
{"title": "Selective deposition: a molecule's loss from a full layer of Hhfac [hexafluoroacetylacetone (enol)] on methylated amorphous SiO₂ (a model of SiOCH), with 2.8 Si–CH₃ and 1.4 OH per nm², by H₂ [hydrogen]", "notation": "A star marks what is bound to the surface. Where an atom or a bond is called the face's, it may be the layer's.", "scope": "Only a few sorts of loss were searched, and “the by-product” is whatever leaves the layer. No other isomer of what leaves was searched.", "series": [{"series": "Selective deposition: a molecule's loss from a layer of Hhfac [hexafluoroacetylacetone (enol)] on each surface, by H₂ [hydrogen]", "what_changes": "the surface"}, {"series": "Selective deposition: a molecule's loss from a layer of each inhibitor on methylated amorphous SiO₂ (a model of SiOCH), with 2.8 Si–CH₃ and 1.4 OH per nm², by H₂ [hydrogen]", "what_changes": "the inhibitor"}, {"series": "Selective deposition: a molecule's loss from a layer of Hhfac [hexafluoroacetylacetone (enol)] on methylated amorphous SiO₂ (a model of SiOCH), with 2.8 Si–CH₃ and 1.4 OH per nm², by each co-reactant", "what_changes": "the co-reactant"}], "method": {"slab": "The slab was cut from a glass that the learned potential PET-MAD-S 1.6 quenched from the melt, and that r²SCAN+rVV10 relaxed to zero stress. Its lower part is held, and the cut bonds there are capped with H or OH. That potential chose which silanols to condense, and CH₃ then took the place of four of the six OH that were left. One OH lies in the open, and the other is sheltered, on a Si that also bears a CH₃. r²SCAN+rVV10 relaxed that, and found none of a learned potential's annealed forms lower. It carries a layer of C₅HO₂F₆ from Hhfac, held by O–Si bonds, in place of some of the face's OH (Hhfac + OH* → C₅HO₂F₆* + H₂O), with 1 in the cell, or 0.7 per nm². Learned potentials proposed that packing, and it's full by our own criterion. For each sort of loss up to three molecules were tried, from the half that the potential finds better held (or the nearest pairs, for a disulfide), and the easiest is given. A weaker one may go sooner, and the last ones later. For this record DFT relaxed all but the 34 held atoms of the slab's 121 (Si₂₉C₉H₂₀O₅₇F₆), in a periodic cell of 12.05 by 12.04 Å at 91° (1.45 nm²) that is 30 Å high.", "dft": "Plane-wave PAW DFT, with a cutoff of 570 eV (around which the plane waves fade out), the Γ point alone, Gaussian smearing of 0.01 eV and a dipole correction. Each gas is one molecule in a box, at the same cutoff. Structures were converged on r²SCAN+rVV10's own forces, to 0.03 eV/Å unless a doubt says otherwise, by our optimiser, in which a learned potential only chooses the next point. Each energy is then a single point with a search for lower electronic states, magnetic ones included. The values in HSE06-D3(BJ), optB88-vdW, rev-vdW-DF2 and ωB97M-V are such single points on r²SCAN+rVV10's structures, and not those methods' own minima or saddles.", "search_for_poses": "The bound state is the lowest unreacted one that the searches for reactions met, so only places near the reacting sites were tried.", "search_for_reactions": "The sorts of reaction were chosen by rule, from the molecule's groups and the face's sites. Each was searched with the potential PET-MAD (PET-MAD-S 1.6, learned from r²SCAN without spin), with D3(BJ) added, from many docked starts at a few sites of each kind, by climbing from half-made bonds and by driving them. DFT followed the likeliest paths of the likeliest sorts, going by their tops and by how firmly their products are held. A product is its own path's, and a lower one may lie at another site. A saddle has a negative curvature in DFT, and was followed down on both sides. No barrier was searched for between the gas, the bound state and a path's own start. A lower path, or another reaction altogether, may exist.", "warnings": "The optimiser's points go through the program's interface for dynamics, which can warn of a trajectory's energy whenever the search jumps to an unrelated structure. A real change of electronic state at a given structure shows against its single point, and is then listed as a doubt.", "states": "All of these are r²SCAN+rVV10's, unless a key names another method. An atom's number is its place in the cell, and a bonded neighbour is any atom within about 1.3 times the sum of the covalent radii, which at a saddle can be a mere contact. Energies count from the surface before the step, with any arriving gas far away. An imaginary wavenumber is from DFT's curvature along a direction that the optimiser's model gave, so its size is a lower limit. A slab's gap and edges are those of the whole thin slab at its k-points, surface states and underside included, so they aren't the material's own. Where a molecule has no bound empty level, its LUMO is a state of its box. The dipole is the whole cell's, and is positive where its positive end is on top. Lists of vibrations hold the other atoms still, and so can give a smaller imaginary one. Positions are those of the molecule and the atoms that hold it, with the vacuum along +z."}, "known_errors": ["This method's transition states missed our check against measurements: r²SCAN+rVV10 put 18 of 19, mostly of small molecules on silicon and metals, lower against the gas than experiments do, and was off by 0.38 eV on average (76% of their mean size, or 3.7 decades in a rate at 250 °C), and rev-vdW-DF2 by 0.30 eV (59%). A second check judged r²SCAN+rVV10's mean errors by pass marks that we fixed beforehand. Its measurements are mostly of small molecules, and its desorptions mostly of weakly bound ones, near 200 K. The 55 free-energy barriers to desorption from metals were 22% off, mostly too high, which passes, but is no better than guessing one value for all (rev-vdW-DF2 was 30% off, mostly too low, and misses). Without Au and Ag r²SCAN+rVV10's error is 32%, which would miss. The 31 on bare oxides and graphite were 18% off, which passes (rev-vdW-DF2 was 29% off, and misses). The 20 prefactors of desorption were 1.5 decades off, mostly too high, which only just passes, but is no better than guessing one value for all. The 16 free-energy barriers to a first reaction on metals were 26% off, mostly too low, which misses (rev-vdW-DF2 was 26% off, mostly too low, and misses). The 14 free-energy barriers to a layer's decomposition on metals were 51% off, mostly too high, which misses, and is no better than guessing one value for all (rev-vdW-DF2 was 50% off, and misses). The worst was four times too high, in a perfect layer that left its fragments no free site, and 3 more layers gave no value. The 10 chances that a precursor reacts at a collision were 4.2 decades off, too high in 8, which misses, and is no better than guessing one value for all (rev-vdW-DF2 was 4.0 decades off, too high in 8, and misses). About half of those references are our estimates from the dose that saturates a face, whereas the calculation is for its best site. The 12 chances that H₂ or CH₄ reacts at a collision with a metal were 1.6 decades off, too high in 12, which passes (rev-vdW-DF2 was 1.0 decades off, too high in 10, and passes). The 43 full layers' densities were 27% off, which misses. On metals the outcome was right for 42 of 43 molecules that react on heating, and 18 of 27 that leave whole, which misses. Another 5 of its slowest cases hadn't ended. No rate was checked for a precursor of Mo, Ru or Hf, on a native oxide, or for any precursor on a layer.", "Outside the rates, energies are electronic ones, extrapolated to no smearing, with no zero-point, thermal or entropy terms and no spin–orbit coupling. They hold for this slab and coverage, and the slab's size wasn't varied for this case.", "The layer is one small, perfect patch, and its neighbours' rearranging adds noise to every energy. A molecule beside a gap, a step or an earlier loss may go much sooner. One that has made further bonds to the face or to its neighbours, which this layer leaves out, may go much later.", "These are calculated steps on ideal slabs, and no forecast of whether or where a film grows, even where the methods agree. A rule that we built on such steps called 22 of 50 published cases of selective deposition rightly (44%), where always saying “no selectivity” gets 25.", "The SiOCH slab may not be in its lowest form. "], "doubts": ["This is one patch of 1.5 nm² of one glass, whose sites differ from each other and from other patches'. It has strained small rings, and hollows about 5 Å deep. Its methyls are all on top, where a real low-k film also has them inside, and often pores."], "binding": {"value": {"quantity": "adsorption energy, which is negative where it binds. With its sign turned it's the barrier to desorption, if none lies in the way of adsorption", "eV": {"r²SCAN+rVV10": -0.04, "HSE06-D3(BJ)": -0.07, "optB88-vdW": -0.08, "rev-vdW-DF2": -0.06, "ωB97M-V": -0.06}, "agreement": "The slab's 5 methods with dispersion agree on the sign, and span 0.04 eV, about a value near zero."}, "held_by": "no bond or hydrogen bond, going by distances", "shortest_distances_Å": {"its H to the face's O": 2.62}, "states": {"the surface alone": {"bonded_neighbours_Å": {"H101": "C98 1.09", "O112": "C111 1.21"}, "bader_charges_e": {"H101": 0.04, "O112": -1.14}, "gap_eV": {"r²SCAN+rVV10": 3.35, "HSE06-D3(BJ)": 4.72}, "band_edges_from_the_vacuum_eV": {"r²SCAN+rVV10": {"highest_filled": -7.13, "lowest_empty": -3.78}, "HSE06-D3(BJ)": {"highest_filled": -8.09, "lowest_empty": -3.37}}, "dipole_e_Å": -0.32}, "the free molecule": {"bonded_neighbours_Å": {"H122": "H123 0.74", "H123": "H122 0.74"}, "bader_charges_e": {"H122": 0.0, "H123": 0.0}, "homo_lumo_gap_eV": {"r²SCAN+rVV10": 10.91, "HSE06-D3(BJ)": 11.49}}, "the bound molecule": {"bonded_neighbours_Å": {"H101": "C98 1.09", "O112": "C111 1.21", "H122": "H123 0.74", "H123": "H122 0.74"}, "bader_charges_e": {"H101": 0.04, "O112": -1.14, "H122": -0.01, "H123": 0.02, "sum over the atoms from the gas": 0.0}, "gap_eV": {"r²SCAN+rVV10": 3.35, "HSE06-D3(BJ)": 4.72}, "dipole_e_Å": -0.32}}, "vibrations": {"method": "r²SCAN+rVV10, harmonic, with imaginary wavenumbers written as negative", "moving_atoms": "H2", "zero_point_energy_less_the_reactants_eV": 0.04, "wavenumbers_per_cm": [4400, 228, 182, 158, 101, 50]}, "positions_Å": "C98 7.43 -1.96 15.01; H101 7.40 -2.00 16.10; C111 11.14 -1.68 17.07; O112 10.03 -1.41 16.66; H122 7.45 -0.35 18.48; H123 8.02 -0.38 18.00"}, "reactions": [{"sort": "the group's replacement by the co-reactant", "equation": "C₅HF₆O₂* + H₂ → Hhfac + H*", "reacting_bonds": {"where_the_path's_search_began": "at a Si atom bonded to four O, for the first molecule that was tried", "bonds_to_form": ["H123–O112", "H122–Si71"], "bonds_to_break": ["H122–H123", "O108–Si71"]}, "outcome": "One saddle was found on the path.", "values": [{"quantity": "barrier, from the bound molecule to the highest saddle", "eV": {"r²SCAN+rVV10": 1.65, "HSE06-D3(BJ)": 1.67, "optB88-vdW": 1.69, "rev-vdW-DF2": 1.6, "ωB97M-V": 1.93}, "agreement": "The slab's 5 methods with dispersion span 0.33 eV, or 20% of r²SCAN+rVV10's value."}, {"quantity": "energy of the highest saddle, from the reactants apart", "eV": {"r²SCAN+rVV10": 1.61, "HSE06-D3(BJ)": 1.6, "optB88-vdW": 1.62, "rev-vdW-DF2": 1.55, "ωB97M-V": 1.87}, "agreement": "The slab's 5 methods with dispersion agree on the sign, and span 0.32 eV, or 20% of r²SCAN+rVV10's value."}, {"quantity": "reaction energy with all the products on the surface, from the reactants apart", "eV": {"r²SCAN+rVV10": 0.37, "HSE06-D3(BJ)": 0.27, "optB88-vdW": 0.28, "rev-vdW-DF2": 0.29, "ωB97M-V": 0.44}, "agreement": "The slab's 5 methods with dispersion agree on the sign, and span 0.17 eV, or 46% of r²SCAN+rVV10's value."}, {"quantity": "reaction energy with the by-product in the gas, from the reactants apart", "eV": {"r²SCAN+rVV10": 0.98, "HSE06-D3(BJ)": 0.81, "optB88-vdW": 1.09, "rev-vdW-DF2": 0.77, "ωB97M-V": 1.08}, "agreement": "The slab's 5 methods with dispersion agree on the sign, and span 0.32 eV, or 33% of r²SCAN+rVV10's value."}, {"quantity": "desorption energy of the by-product, which includes the surface's relaxation afterwards, with no barrier searched for", "eV": {"r²SCAN+rVV10": 0.61, "HSE06-D3(BJ)": 0.54, "optB88-vdW": 0.8, "rev-vdW-DF2": 0.48, "ωB97M-V": 0.64}, "agreement": "The slab's 5 methods with dispersion agree on the sign, and span 0.32 eV, or 52% of r²SCAN+rVV10's value."}], "states": [{"state": "the path's start", "is": "a minimum", "energy_eV": -0.04, "lengths_Å": {"H123–O112": 2.62, "H122–Si71": 5.0, "H122–H123": 0.74, "O108–Si71": 1.66}, "bonded_neighbours_Å": {"Si71": "O78 1.60, O65 1.61, O66 1.63, O108 1.66", "O108": "C109 1.32, Si71 1.66", "O112": "C111 1.21", "H122": "H123 0.74", "H123": "H122 0.74"}, "bader_charges_e": {"Si71": 3.36, "O108": -1.41, "O112": -1.14, "H122": -0.01, "H123": 0.02, "sum over the atoms from the gas": 0.0}, "gap_eV": {"r²SCAN+rVV10": 3.35, "HSE06-D3(BJ)": 4.72}, "dipole_e_Å": -0.32}, {"state": "the saddle", "is": "a saddle", "energy_eV": 1.61, "lengths_Å": {"H123–O112": 1.05, "H122–Si71": 1.53, "H122–H123": 1.18, "O108–Si71": 1.92}, "angles_deg": {"H122–H123–O112": 167, "H123–H122–Si71": 123, "O108–Si71–H122": 80}, "imaginary_wavenumber_per_cm": 46, "bonded_neighbours_Å": {"Si71": "H122 1.53, O78 1.65, O65 1.65, O66 1.67, O108 1.92", "O108": "C109 1.25, Si71 1.92", "O112": "H123 1.05, C111 1.28", "H122": "Si71 1.53", "H123": "O112 1.05"}, "bader_charges_e": {"Si71": 3.29, "O108": -1.29, "O112": -1.14, "H122": -0.66, "H123": 0.58}, "gap_eV": {"r²SCAN+rVV10": 2.83, "HSE06-D3(BJ)": 3.9}, "dipole_e_Å": 0.07}, {"state": "the path's end", "is": "a minimum", "energy_eV": 0.37, "lengths_Å": {"H123–O112": 1.01, "H122–Si71": 1.46, "H122–H123": 2.2, "O108–Si71": 3.68}, "bonded_neighbours_Å": {"Si71": "H122 1.46, O78 1.61, O65 1.62, O66 1.64", "O108": "C109 1.24", "O112": "H123 1.01, C111 1.31", "H122": "Si71 1.46", "H123": "O112 1.01"}, "bader_charges_e": {"Si71": 3.24, "O108": -1.16, "O112": -1.17, "H122": -0.7, "H123": 0.65}, "gap_eV": {"r²SCAN+rVV10": 3.59, "HSE06-D3(BJ)": 4.5}, "dipole_e_Å": -0.13}, {"state": "the surface after the step", "is": "a minimum", "lengths_Å": {"H122–Si71": 1.47}, "bonded_neighbours_Å": {"Si71": "H122 1.47, O78 1.62, O65 1.62, O66 1.65", "H122": "Si71 1.47"}, "bader_charges_e": {"Si71": 3.24, "H122": -0.7}, "gap_eV": {"r²SCAN+rVV10": 6.38, "HSE06-D3(BJ)": 7.42}, "band_edges_from_the_vacuum_eV": {"r²SCAN+rVV10": {"highest_filled": -7.71, "lowest_empty": -1.33}, "HSE06-D3(BJ)": {"highest_filled": -8.54, "lowest_empty": -1.13}}, "dipole_e_Å": -0.1}, {"state": "the leaving gas", "is": "a molecule of C₅H₂O₂F₆", "lengths_Å": {"H123–O112": 1.01}, "bonded_neighbours_Å": {"O108": "C109 1.23", "O112": "H123 1.01, C111 1.31", "H123": "O112 1.01"}, "bader_charges_e": {"O108": -1.15, "O112": -1.16, "H123": 0.65}, "homo_lumo_gap_eV": {"r²SCAN+rVV10": 3.76, "HSE06-D3(BJ)": 4.67}}], "vibrations_at_its_top": {"method": "r²SCAN+rVV10, harmonic, with imaginary wavenumbers written as negative", "moving_atoms": "C5H3F6O3Si", "zero_point_energy_less_the_reactants_eV": 0.23, "wavenumbers_per_cm": [3196, 2436, 1971, 1644, 1593, 1480, 1449, 1312, 1285, 1279, 1223, 1218, 1184, 1130, 1121, 1068, 1016, 992, 910, 875, 857, 826, 767, 745, 728, 672, 617, 590, 572, 548, 530, 512, 462, 435, 415, 368, 337, 320, 315, 262, 252, 237, 232, 151, 111, 104, 88, 83, 65, 50, 47, 29, 19, -27]}, "positions_Å": {"the saddle": "O65 10.73 1.69 13.45; O66 10.65 -0.87 13.94; Si71 10.29 0.61 14.62; O78 8.75 1.18 14.74; O108 11.99 1.07 15.37; C109 12.87 0.55 16.09; C110 12.97 -0.66 16.82; C111 12.07 -1.64 17.17; O112 10.81 -1.76 16.96; C113 12.60 -2.74 18.11; F114 11.77 -3.78 18.18; F115 12.70 -2.21 19.35; F116 13.81 -3.17 17.75; C117 14.11 1.48 16.24; F118 13.91 2.25 17.33; F119 15.25 0.81 16.42; F120 14.24 2.27 15.19; H121 13.96 -0.83 17.21; H122 10.08 0.11 16.05; H123 10.43 -0.95 16.43", "the surface after the step": "O65 10.77 1.81 13.42; O66 10.59 -0.81 13.88; Si71 10.32 0.69 14.50; O78 8.77 1.02 14.84; H122 11.13 0.83 15.71"}}], "rates": {"about": "Rates are by transition-state theory, from each named method's energies on r²SCAN+rVV10's structures, with a value for each temperature. The spread is the range of the methods' logarithms. rev-vdW-DF2 and optB88-vdW are close kin, so their agreement shows little. Gases are ideal, with their translation, rigid rotation, symmetry number and spin. Calculated vibrations are r²SCAN+rVV10's harmonic ones, of the whole molecule and of the surface's light atoms that it engages. A small imaginary one counts as real, and any under 50 cm⁻¹ is raised to that. Every site is taken to cover 0.2 nm², to match the calculated one, to ignore its neighbours and to trap each molecule that strikes it while it's empty. Desorption follows from that by detailed balance. “At once” marks a constant over kT/h, about 10¹³ s⁻¹, where this theory fails and no spread is given. A reaction's rate is how fast an unreacted site is converted for good, if that were its only reaction. A layer's group that leaves as a molecule counts as lost only once it's in the gas. The rate includes the wait for a molecule, so it can't exceed the collisions, and methods that all reach that limit may still differ on the barrier. Tunnelling, other conformers and a weakly bound molecule's free gliding are left out, so the spread isn't the whole error. These are single steps on an ideal face, and not rates of growth.", "celsius": [150, 250, 350, 450], "gas_pressure_Pa": 10, "log10_collisions_with_a_site_per_second": [5.3, 5.2, 5.2, 5.1], "the_whole_molecule": {"vibrations": "calculated", "entropy_of_adsorption_J_per_mol_K_at_250_C_and_1_bar": -61, "desorption": {"log10_prefactor_per_second_at_250_C": 12.2, "log10_rate_constant_per_second": {"r²SCAN+rVV10": [12.7, 12.7, 12.6, 12.5], "rev-vdW-DF2": [12.6, 12.5, 12.5, 12.4], "optB88-vdW": [12.4, 12.3, 12.3, 12.3], "HSE06-D3(BJ)": [12.5, 12.4, 12.4, 12.3], "ωB97M-V": [12.6, 12.5, 12.5, 12.4], "spread": [0.3, 0.4, 0.3, 0.2]}}, "log10_share_of_sites_taken_if_it_did_not_react": {"r²SCAN+rVV10": [-7.5, -7.4, -7.4, -7.3], "rev-vdW-DF2": [-7.3, -7.3, -7.3, -7.3], "optB88-vdW": [-7.1, -7.1, -7.1, -7.1], "HSE06-D3(BJ)": [-7.2, -7.2, -7.2, -7.2], "ωB97M-V": [-7.3, -7.3, -7.3, -7.2], "spread": [0.4, 0.3, 0.3, 0.2]}}, "reactions": [{"equation": "C₅HF₆O₂* + H₂ → Hhfac + H*", "vibrations": "calculated", "over_its_transition_state_from_the_bound_molecule": {"log10_prefactor_per_second_at_250_C": 8.8, "arrhenius_activation_energy_eV_at_250_C": {"r²SCAN+rVV10": 1.71, "rev-vdW-DF2": 1.67, "optB88-vdW": 1.75, "HSE06-D3(BJ)": 1.73, "ωB97M-V": 1.99}, "log10_rate_constant_per_second": {"r²SCAN+rVV10": [-11.7, -7.7, -5.1, -3.2], "rev-vdW-DF2": [-11.1, -7.3, -4.7, -2.9], "optB88-vdW": [-12.1, -8.1, -5.4, -3.5], "HSE06-D3(BJ)": [-11.9, -7.9, -5.3, -3.3], "ωB97M-V": [-15.0, -10.4, -7.4, -5.2], "spread": [3.9, 3.1, 2.7, 2.3]}}, "log10_reverse_rate_constant_per_second": {"r²SCAN+rVV10": [-2.5, 0.2, 2.1, 3.4], "rev-vdW-DF2": [-2.8, 0.0, 1.9, 3.3], "optB88-vdW": [-3.6, -0.7, 1.3, 2.8], "HSE06-D3(BJ)": [-3.6, -0.7, 1.3, 2.8], "ωB97M-V": [-4.9, -1.7, 0.5, 2.1], "spread": [2.4, 1.9, 1.6, 1.3]}, "desorption_of_its_by_product": {"log10_prefactor_per_second_at_250_C": 17.8, "arrhenius_activation_energy_eV_at_250_C": {"r²SCAN+rVV10": 0.5, "optB88-vdW": 0.69, "ωB97M-V": 0.53}, "log10_rate_constant_per_second": {"r²SCAN+rVV10": [11.8, 13.0, "at once", "at once"], "rev-vdW-DF2": ["at once", "at once", "at once", "at once"], "optB88-vdW": [9.5, 11.1, 12.2, 12.9], "HSE06-D3(BJ)": [12.7, "at once", "at once", "at once"], "ωB97M-V": [11.5, 12.7, "at once", "at once"]}}, "log10_chance_that_a_colliding_molecule_reacts_before_it_leaves": {"r²SCAN+rVV10": [-24.4, -20.4, -17.7, -15.7], "rev-vdW-DF2": [-23.7, -19.8, -17.2, -15.3], "optB88-vdW": [-24.5, -20.5, -17.7, -15.8], "HSE06-D3(BJ)": [-24.3, -20.3, -17.6, -15.7], "ωB97M-V": [-27.6, -23.0, -19.8, -17.6], "spread": [3.9, 3.2, 2.6, 2.3]}, "log10_rate_per_site_per_second": {"r²SCAN+rVV10": [-19.1, -15.2, -12.5, -10.6], "rev-vdW-DF2": [-18.5, -14.6, -12.0, -10.2], "optB88-vdW": [-19.3, -15.3, -12.6, -10.6], "HSE06-D3(BJ)": [-19.1, -15.1, -12.5, -10.5], "ωB97M-V": [-22.3, -17.7, -14.7, -12.4], "spread": [3.8, 3.1, 2.7, 2.2]}}]}, "run_times": ["r²SCAN+rVV10 relaxation, with the learned potential PET-MAD choosing the steps, 5 runs (108 to 123 atoms): 49 to 97 s each on 16 vCPUs (AMD EPYC).", "r²SCAN+rVV10 single point, with a search for lower electronic states, 8 runs (108 to 123 atoms): 80 to 161 s each on 16 vCPUs (AMD EPYC, Intel Xeon).", "r²SCAN+rVV10 relaxation of a molecule in the DFT code, with the learned potential PET-MAD choosing the steps, 2 runs (2 to 15 atoms): 11 to 155 s each on 8 vCPUs (AMD EPYC, Intel Xeon).", "r²SCAN+rVV10 single point of a molecule in the DFT code, with a search for lower electronic states, 2 runs (2 to 15 atoms): 14 to 72 s each on 8 vCPUs (AMD EPYC, Intel Xeon).", "search for the step's paths with the learned potential PET-MAD and D3(BJ) (123 atoms): 3,365 s on 32 vCPUs (AMD EPYC).", "r²SCAN+rVV10 search for saddles and their ends in the DFT code, with the learned potential PET-MAD choosing the steps (123 atoms): 695 s on 16 vCPUs (AMD EPYC).", "anneals by molecular dynamics, and relaxations with a learned potential, and not DFT (108 atoms): 41 s on one shared H100.", "rev-vdW-DF2 single point of a molecule in the DFT code, with a search for lower electronic states, 2 runs (2 to 15 atoms): 11 to 128 s each on 8 vCPUs (AMD EPYC, Intel Xeon).", "optB88-vdW single point of a molecule in the DFT code, with a search for lower electronic states, 2 runs (2 to 15 atoms): 9 to 49 s each on 8 vCPUs (AMD EPYC, Intel Xeon).", "HSE06-D3(BJ) single point of a molecule in the DFT code, with a search for lower electronic states (2 atoms): 13 s on 8 vCPUs (AMD EPYC).", "ωB97M-V single point of a molecule in the DFT code, with a search for lower electronic states (2 atoms): 33 s on 8 vCPUs (AMD EPYC).", "HSE06-D3(BJ) single point of a molecule in the DFT code, with a search for lower electronic states (15 atoms): 9 s on one H200.", "ωB97M-V single point of a molecule in the DFT code, with a search for lower electronic states (15 atoms): 19 s on one H200.", "rev-vdW-DF2 single point, with a search for lower electronic states (121 atoms): 45 s on 16 vCPUs (AMD EPYC).", "optB88-vdW single point, with a search for lower electronic states (121 atoms): 69 s on 16 vCPUs (AMD EPYC).", "HSE06-D3(BJ) single point, with a search for lower electronic states (121 atoms): 13 s on one H200.", "ωB97M-V single point, with a search for lower electronic states (121 atoms): 37 s on one H200.", "rev-vdW-DF2 single points on 4 structures in the DFT code, with a search for lower electronic states (123 atoms): 250 s on 16 vCPUs (AMD EPYC).", "optB88-vdW single points on 4 structures in the DFT code, with a search for lower electronic states (123 atoms): 200 s on 16 vCPUs (AMD EPYC).", "HSE06-D3(BJ) single points on 4 structures in the DFT code, with a search for lower electronic states (123 atoms): 56 s on one H200.", "ωB97M-V single points on 4 structures in the DFT code, with a search for lower electronic states (123 atoms): 123 s on one H200.", "r²SCAN+rVV10 force constants by finite differences in the DFT code, 10 runs (108 to 123 atoms): 135 to 1,011 s each on 16 vCPUs (AMD EPYC, Intel Xeon).", "r²SCAN+rVV10 force constants by finite differences in the DFT code, 2 runs (2 to 15 atoms): 23 to 768 s each on 8 vCPUs (AMD EPYC, Intel Xeon)."]}